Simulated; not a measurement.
{"formula": "BaCu2RhF8", "space_group": "C2/m", "property": "magnetic ground state among collinear orders", "method": {"name": "r²SCAN", "program": "dft", "known_error": "On oxides and halides that come out as metals without a U in our tests, it told rightly whether a magnet has a net moment or is an antiferromagnet in 25 of 44, and gave moments to 32 of 38 that have no magnetic order. Its competing phases and elements may have used any of our builds. Put on one zero, their energies agreed within 0.13 meV per atom in nine of ten, but about one magnetic run in fifty ended in another state."}, "notes": ["The moments are spins alone, and a site's is that within a sphere whose radius is about 0.4 of its atom's shortest bond.", "Without a U, r²SCAN can turn an insulating oxide or halide with moments into a metal.", "r²SCAN can give a metal moments that are too large, or that the real one lacks, and can choose the wrong order."], "caution": "Some of these results are doubtful; see the notes after them.", "structure": {"cell": {"a": 8.053, "b": 5.472, "c": 7.858, "beta": 93.84}, "sites": [["Ba", "2a", 0, 0, 0], ["Cu", "4i", 0.3289, 0, 0.7016], ["Rh", "2c", 0, 0, 0.5], ["F", "4i", 0.2424, 0, 0.4731], ["F", "4i", 0.3233, 0, 0.9399], ["F", "8j", 0.0174, 0.235, 0.6939]], "relaxed_in": "r²SCAN", "starting_structure": "a calculated one from the Alexandria database"}, "values": {"magnetic_order": "ferromagnetic", "kind_of_order_is_decided_in_this_method": false, "net_moment_μB_per_formula_unit": 1.0, "magnetisation_T": 0.067, "site_moments_μB": {"Cu": 0.41}, "spin_polarisation_at_fermi_level_percent": -100, "whole_band_gap_of_the_insulating_spin_eV": 2.3, "list_of_orders": [{"order": "parallel spins", "energy_meV_per_magnetic_atom": 0}, {"order": "spins opposed in none of the Cu–Cu pairs at 4.31 Å, none at 4.34 Å and all at 5.28 Å", "energy_meV_per_magnetic_atom": 0.4}, {"order": "spins opposed in all of the Cu–Cu pairs at 4.31 Å, all at 4.34 Å and none at 5.28 Å", "energy_meV_per_magnetic_atom": 7.2}, {"order": "spins opposed in all of the Cu–Cu pairs at 4.31 Å, all at 4.34 Å and all at 5.28 Å", "energy_meV_per_magnetic_atom": 7.5}]}, "ground_state": {"method": "r²SCAN", "program": "dft", "energy_above_hull_meV_per_atom": 153}, "notes_on_the_results": {"notes": ["By their coarse meshes of k-points, the list's energies can be several meV off.", "The polarisation is averaged over about 0.1 eV, and is negative since it favours the minority spin.", "In a separate calculation of its elastic constants at 0 K, a strain lowered the structure's energy, so it came out mechanically unstable. These values are for it undistorted.", "The magnetic order is undecided, since the lowest states are too close to rank with confidence. One of them has opposed spins and no net moment, and the values are for another.", "This is the lowest state found from 14 collinear starts. The list's distances and energies, per Cu, are from rougher runs with fewer k-points, on the structure relaxed from parallel spins. With the full k-points, and relaxed only where that promised a gain, the best other state lies 0.4 meV per Cu higher. The list leaves out further states, from +9.8 up.", "The ground state's Fermi level lies about 0.4 eV above a gap of about 0.3 eV, with 1 electron between them for every 12 atoms, and about 0.2 eV below a gap of about 1.0 eV, with 1 hole between them for every 12 atoms. It is a half-metal, with its gap in the majority spin."]}}